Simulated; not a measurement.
{"formula": "Sr4Ti3TaO12", "space_group": "Im-3m", "property": "a calculation that gave no result", "of": {"calculation": "the spins' linear response", "settings": {"transition": "Curie", "functional": "r2SCAN"}}, "method": {"name": "the spins' linear response, for the crystal as relaxed in r²SCAN+U (U = 1.4 eV on Ti)", "program": "dft"}, "notes": ["The remaining notes are on the crystal's structure and ground state.", "r²SCAN+U can choose the wrong magnetic order, or give one to a crystal that really has none."], "caution": "The crystal's structure or ground state is in some doubt; see the notes after the results.", "structure": {"cell": {"a": 7.894}, "sites": [["Sr", "8c", 0.25, 0.25, 0.25], ["Ti", "6b", 0, 0.5, 0.5], ["Ta", "2a", 0, 0, 0], ["O", "12d", 0.25, 0, 0.5], ["O", "12e", 0.2496, 0, 0]], "relaxed_in": "r²SCAN+U (U = 1.4 eV on Ti)", "starting_structure": "a guess, made by putting other elements into another crystal's structure, and relaxing or resizing it with learned potentials"}, "ground_state": {"method": "r²SCAN+U", "program": "dft", "energy_above_hull_meV_per_atom": 3, "magnetic_order": "ferromagnetic"}, "notes_on_the_results": {"notes": ["The calculation in r²SCAN gave no ordering temperature. The response leaves out the U with which the crystal was relaxed. In this calculation the moments die, so there is nothing to couple.", "The remaining notes are on the crystal's structure and ground state.", "The ground state's Fermi level lies about 0.6 eV above a gap of about 2.5 eV, with 1 electron between them for every 20 atoms.", "The crystal comes out as a metal with its U, which suits insulators: a U favours moments, and an order of charges or orbitals that would open a gap can be missed."]}, "run_times": {"this_calculation": ["r²SCAN single point (20 atoms, 4×4×4 k-mesh, spin-polarised, light settings): 17 s on 4 vCPUs (AMD EPYC)."]}}